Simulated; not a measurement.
{"formula": "K4Si23", "space_group": "Pm-3n", "property": "sound speeds, the Debye temperature, and rough estimates of the thermal conductivity", "method": {"name": "Christoffel's equation for sound, starting from the crystal as relaxed in optB86b-vdW", "program": "VASP 6.6.1", "run_in": "optB86b-vdW", "by_quantity": ["Debye temperature, longitudinal speed of sound, transverse speed of sound: optB86b-vdW, from the elastic constants"], "in_general": "The elastic constants, from strained cells in the ground state's own method, give the speeds and the Debye temperature. Cahill's model gives the conductivity of a glass, and Slack's formula a rough one for the crystal, with no scattering calculated and the anharmonicity guessed from Poisson's ratio. In our test on 51 measured crystals, with r²SCAN's elastic constants, Slack's was typically off by a factor of 2.6, either way. The ground state's own program gives the stresses. Our own scripts fit the elastic constants to them, and apply the published formulas."}, "values": {"longitudinal_sound_speed_of_a_polycrystal_in_km/s": 7.68, "shear_sound_speed_of_a_polycrystal_in_km/s": 4.6, "Debye_mean_of_the_sound_speeds_in_km/s": 5.09, "highest_sound_speed_in_any_direction_in_km/s": 7.85, "lowest_sound_speed_in_any_direction_in_km/s": 4.3, "acoustic_impedance_of_a_polycrystal_in_MRayl": 18.7, "Debye_temperature_from_the_elastic_constants_in_K": 556, "least_lattice_thermal_conductivity_at_300_K_by_Cahill's_model_in_W/(m_K)": 1.04, "lattice_thermal_conductivity_at_300_K_by_Slack's_formula_in_W/(m_K)": null}, "structure": {"cell": {"a": 10.303}, "sites": [["K", "2a", 0, 0, 0], ["K", "6c", 0.25, 0, 0.5], ["Si", "6d", 0.25, 0.5, 0], ["Si", "16i", 0.1848, 0.1848, 0.1848], ["Si", "24k", 0, 0.1181, 0.3069]], "relaxed_in": "optB86b-vdW", "starting_structure": "a calculated one from the Materials Project"}, "notes_on_the_results": {"notes": ["Sound, from the elastic constants by VASP's optB86b-vdW: in a polycrystal 7.68 km/s lengthwise and 4.60 in shear, from a bulk modulus of 74.8 GPa, a shear modulus of 51.7 GPa and a density of 2.44 g/cm³. Its acoustic impedance is 18.7 MRayl.", "The three waves' speeds in km/s are 7.44, 4.82 and 4.82 along a. Over all directions they range from 4.30 to 7.85.", "Debye temperature: 556 K, from a mean speed of 5.09 km/s, which is over the single crystal's directions and weights the slowest waves most.", "Cahill's model gives 1.04 W/(m K) at 300 K for the conductivity that its lattice would have as a glass, which is roughly the least that it could have.", "In optB86b-vdW it is a metal, whose electrons carry and scatter heat, so Slack's estimate is left out."]}, "run_times": {"this_calculation": ["The learned potential PET-OMat, finite-difference Hessian to precondition DFT's relaxation, 2 runs (54 atoms): 12 to 13 s each on 4 vCPUs (Intel Xeon).", "VASP, optB86b-vdW relaxation in a fixed cell for the elastic constants, 2 runs (54 atoms, 6×6×6 k-mesh): 70 min (4 steps) and 1.9 h (5 steps) on 32 vCPUs.", "Together these used 98 vCPU-hours."]}}